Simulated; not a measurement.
{"formula": "NiGaCrO4", "space_group": "Imma", "property": "orbital make-up of the electronic states", "method": {"name": "r²SCAN+U (U = 2.4 eV on Ni and 1 eV on Cr), with Löwdin's projections of the states", "program": "our DFT code", "known_error": "In our tests on eleven compounds of Cr to Ni, VASP's U, which acts on other orbitals than our DFT code's, gave the d states 1 to 9 points more of the valence edge, in one made the lowest empty state another band's, and moved the d states' centre up by up to 0.4 eV and the anion's p down by up to 0.6 in the five where those were compared, while another choice of orbitals often changes a share by 10 to 60% of itself."}, "notes": ["Our DFT code projects the states on free atoms' orbitals, made orthogonal by Löwdin's method, and our own script averages over energy, so counts and shares are approximate.", "A shell's centre is the mean energy of the middle 80% of its filled states, over all its element's atoms, and its marks are the means around their 10% and 90% points. Its count includes its share of the bonds, so a formally empty shell has one too.", "What a shell has below the lowest energy that is counted, as in the 2s bands of N, O and F, is left out, so its count can be short.", "Energies are from the valence-band top, and states are counted down to −12 eV, or −17 for Ga 4s. A shell may have gaps between its marks, so its centre is a mean and needn't be a level. Weight in a distant band can pull a mark far out, and the centre too.", "The U lowers the filled states of the shell that it acts on and raises the empty ones, so these figures depend on its size.", "The shares of the highest filled and the lowest empty state are means over any states that are degenerate with them. Those within 0.3 eV can differ, since a flatter band nearby can outweigh that state.", "The rest of the states lies in shells that aren't named, such as most elements' outer s, or in no orbital, as between the atoms. Most metals' empty p shells aren't projected on, so their neighbours' counts and shares take in part of that weight.", "The remaining notes are on the crystal's structure and ground state.", "In our tests on oxides, the gap in r²SCAN with a U missed measured ones by 0.5 eV on average, and was about as often too wide as too narrow.", "r²SCAN+U can choose the wrong magnetic order, or give one to a crystal that really has none."], "caution": "The crystal's structure or ground state is in some doubt; see the notes after the results.", "values": {"filled_shells": {"Ni 3d": {"electrons_per_atom": 8.2, "centre_eV": -2.92, "lower_mark_eV": -5.7, "upper_mark_eV": -1.2}, "Ga 4s": {"electrons_per_atom": 0.5, "centre_eV": -6.92, "lower_mark_eV": -7.9, "upper_mark_eV": -3.4}, "Ga 4p": {"electrons_per_atom": 0.8, "centre_eV": -4.98, "lower_mark_eV": -6.5, "upper_mark_eV": -2.0}, "Cr 3d": {"electrons_per_atom": 4.1, "centre_eV": -2.58, "lower_mark_eV": -5.8, "upper_mark_eV": -0.7}, "O 2p": {"electrons_per_atom": 5.1, "centre_eV": -3.92, "lower_mark_eV": -6.4, "upper_mark_eV": -1.4}}, "shares_within_0.3_eV_of_the_valence_band_top_percent": {"O 2p": 59, "Cr 3d": 22, "Ni 3d": 16, "the rest": 2}, "shares_within_0.3_eV_of_the_conduction_band_bottom_percent": {"Cr 3d": 64, "O 2p": 12, "Ga 4p": 5, "Ga 4s": 4, "Ni 3d": 1, "the rest": 13}, "shares_of_the_highest_filled_state_percent": {"O 2p": 64, "Cr 3d": 18, "Ni 3d": 17, "the rest": 1}, "shares_of_the_lowest_empty_state_percent": {"Cr 3d": 65, "O 2p": 9, "Ga 4p": 7, "Ga 4s": 4, "Ni 3d": 2, "the rest": 14}}, "structure": {"cell": {"a": 5.81, "b": 5.868, "c": 8.302}, "sites": [["Ni", "4c", 0.25, 0.25, 0.25], ["Ga", "4e", 0, 0.25, 0.6323], ["Cr", "4a", 0, 0, 0], ["O", "8h", 0, 0.0069, 0.2386], ["O", "8i", 0.2362, 0.25, -0.0003]], "relaxed_in": "r²SCAN+U (U = 2.4 eV on Ni and 1 eV on Cr)", "starting_structure": "a calculated one from the Alexandria database"}, "ground_state": {"method": "r²SCAN+U", "program": "our DFT code", "energy_above_hull_meV_per_atom": 5, "magnetic_order": "antiferromagnetic"}, "notes_on_the_results": {"notes": ["The remaining notes are on the crystal's structure and ground state.", "The crystal lies 5 meV per atom above another structure of this formula, one from OQMD in space group P4_122."]}, "run_times": {"this_property": ["Our DFT code, r²SCAN+U single point with density of states (28 atoms, 75 k-points, 700-point k-mesh for the density of states, spin-polarised): 3.5 min on 16 vCPUs (AMD EPYC)."]}}